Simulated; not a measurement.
{"formula": "C9H11Cd2NO13", "space_group": "P-1", "property": "electric field gradients and quadrupole couplings", "method": {"name": "r²SCAN+rVV10", "program": "dft", "known_error": "In our tests on 74 crystals, 83 quadrupole couplings of various elements lay typically 10% from the measured ones, and within 25% four times in five, though small ones can be far off."}, "notes": ["The gradients are for atoms at rest. Vzz is the tensor's principal value of largest size. A coupling is the size of eQVzz/h, for the isotope's tabulated quadrupole moment Q (Stone, IAEA, INDC(NDS)-0833, 2021). A site's number counts its element's sites in the structure's order.", "Our tests had no ²H, and no ¹⁴N in a molecule. Where water or a CH₃, NH₃ or NH₄ group turns, a measured coupling is an average, and can be far smaller.", "The remaining notes are on the crystal's structure and ground state.", "The gap in r²SCAN+rVV10 is typically 20 to 30% too narrow, by our tests."], "caution": "Some of these results are doubtful; see the notes after them.", "structure": {"cell": {"a": 8.226, "b": 8.444, "c": 11.397, "alpha": 89.91, "beta": 69.97, "gamma": 67.08}, "sites": [["N", "2i", 0.238, 0.4476, 0.0107], ["H", "2i", 0.0182, 0.2031, 0.5582], ["H", "2i", 0.0043, 0.2875, 0.4311], ["H", "2i", 0.0321, 0.0349, 0.7181], ["H", "2i", 0.1643, 0.1334, 0.682], ["H", "2i", 0.2143, 0.8496, 0.8477], ["H", "2i", 0.2107, 0.3183, 0.5037], ["H", "2i", 0.2838, 0.9035, 0.5177], ["H", "2i", 0.3846, 0.8926, 0.3705], ["H", "2i", 0.4109, 0.2546, 0.5181], ["H", "2i", 0.4097, 0.1403, 0.3154], ["H", "2i", 0.4575, 0.0095, 0.8007], ["Cd", "2i", 0.2666, 0.1987, 0.1115], ["Cd", "2i", 0.353, 0.5576, 0.4034], ["C", "2i", 0.1838, 0.6125, 0.7129], ["C", "2i", 0.2075, 0.5976, 0.8376], ["C", "2i", 0.2124, 0.2937, 0.8444], ["C", "2i", 0.2156, 0.4539, 0.9005], ["C", "2i", 0.2221, 0.7353, 0.8931], ["C", "2i", 0.2455, 0.7268, 0.0083], ["C", "2i", 0.2565, 0.5773, 0.063], ["C", "2i", 0.2599, 0.8784, 0.0643], ["C", "2i", 0.3019, 0.5493, 0.1795], ["O", "2i", 0.0219, 0.6882, 0.4781], ["O", "2i", 0.0199, 0.6735, 0.7115], ["O", "2i", 0.113, 0.9961, 0.1429], ["O", "2i", 0.1239, 0.0556, 0.6446], ["O", "2i", 0.2023, 0.2952, 0.7372], ["O", "2i", 0.2268, 0.1694, 0.9075], ["O", "2i", 0.312, 0.4119, 0.225], ["O", "2i", 0.345, 0.2932, 0.4589], ["O", "2i", 0.333, 0.6661, 0.2249], ["O", "2i", 0.3338, 0.5765, 0.6156], ["O", "2i", 0.3792, 0.8229, 0.4395], ["O", "2i", 0.4107, 0.0524, 0.2588], ["O", "2i", 0.4148, 0.8925, 0.0201]], "relaxed_in": "r²SCAN+rVV10", "starting_structure": "a measured one from the Crystallography Open Database"}, "values": {"sites": {"N": {"Vzz_1e21_V_per_m2": -7.86, "asymmetry": 0.26, "Vzz_axis": "at 60° to its shortest bond (to C)", "isotope": "14N", "quadrupole_coupling_size_MHz": 3.88, "highest_NQR_line_MHz": 3.16}, "H1": {"Vzz_1e21_V_per_m2": 3.07, "asymmetry": 0.07, "isotope": "2H", "quadrupole_coupling_size_MHz": 0.212, "highest_NQR_line_MHz": 0.163}, "H2": {"Vzz_1e21_V_per_m2": 3.19, "asymmetry": 0.07, "isotope": "2H", "quadrupole_coupling_size_MHz": 0.221, "highest_NQR_line_MHz": 0.169}, "H3": {"Vzz_1e21_V_per_m2": 3.27, "asymmetry": 0.11, "isotope": "2H", "quadrupole_coupling_size_MHz": 0.226, "highest_NQR_line_MHz": 0.175}, "H4": {"Vzz_1e21_V_per_m2": 2.83, "asymmetry": 0.14, "isotope": "2H", "quadrupole_coupling_size_MHz": 0.196, "highest_NQR_line_MHz": 0.154}, "H5": {"Vzz_1e21_V_per_m2": 2.77, "asymmetry": 0.07, "isotope": "2H", "quadrupole_coupling_size_MHz": 0.191, "highest_NQR_line_MHz": 0.147}, "H6": {"Vzz_1e21_V_per_m2": 3.54, "asymmetry": 0.09, "isotope": "2H", "quadrupole_coupling_size_MHz": 0.244, "highest_NQR_line_MHz": 0.189}, "H7": {"Vzz_1e21_V_per_m2": 2.99, "asymmetry": 0.13, "isotope": "2H", "quadrupole_coupling_size_MHz": 0.207, "highest_NQR_line_MHz": 0.162}, "H8": {"Vzz_1e21_V_per_m2": 3.46, "asymmetry": 0.12, "isotope": "2H", "quadrupole_coupling_size_MHz": 0.239, "highest_NQR_line_MHz": 0.186}, "H9": {"Vzz_1e21_V_per_m2": 3.34, "asymmetry": 0.09, "isotope": "2H", "quadrupole_coupling_size_MHz": 0.231, "highest_NQR_line_MHz": 0.178}, "H10": {"Vzz_1e21_V_per_m2": 3.5, "asymmetry": 0.11, "isotope": "2H", "quadrupole_coupling_size_MHz": 0.242, "highest_NQR_line_MHz": 0.188}, "H11": {"Vzz_1e21_V_per_m2": 3.41, "asymmetry": 0.09, "isotope": "2H", "quadrupole_coupling_size_MHz": 0.235, "highest_NQR_line_MHz": 0.182}, "Cd1": {"Vzz_1e21_V_per_m2": -5.19, "asymmetry": 0.81}, "Cd2": {"Vzz_1e21_V_per_m2": -5.71, "asymmetry": 0.57}, "C1": {"Vzz_1e21_V_per_m2": 3.71, "asymmetry": 0.33}, "C2": {"Vzz_1e21_V_per_m2": 2.76, "asymmetry": 0.26}, "C3": {"Vzz_1e21_V_per_m2": 3.48, "asymmetry": 0.13}, "C4": {"Vzz_1e21_V_per_m2": 2.33, "asymmetry": 0.68}, "C5": {"Vzz_1e21_V_per_m2": 3.56, "asymmetry": 0.2}, "C6": {"Vzz_1e21_V_per_m2": 3.1, "asymmetry": 0.15}, "C7": {"Vzz_1e21_V_per_m2": 2.11, "asymmetry": 0.74}, "C8": {"Vzz_1e21_V_per_m2": 3.69, "asymmetry": 0.16}, "C9": {"Vzz_1e21_V_per_m2": 3.56, "asymmetry": 0.23}, "O1": {"Vzz_1e21_V_per_m2": 10.7, "asymmetry": 0.89, "isotope": "17O", "quadrupole_coupling_size_MHz": 6.6, "highest_NQR_line_MHz": 1.78}, "O2": {"Vzz_1e21_V_per_m2": -10.5, "asymmetry": 0.83, "isotope": "17O", "quadrupole_coupling_size_MHz": 6.51, "highest_NQR_line_MHz": 1.77}, "O3": {"Vzz_1e21_V_per_m2": -10.6, "asymmetry": 0.76, "isotope": "17O", "quadrupole_coupling_size_MHz": 6.56, "highest_NQR_line_MHz": 1.8}, "O4": {"Vzz_1e21_V_per_m2": -11.8, "asymmetry": 0.78, "isotope": "17O", "quadrupole_coupling_size_MHz": 7.3, "highest_NQR_line_MHz": 2.0}, "O5": {"Vzz_1e21_V_per_m2": -12.4, "asymmetry": 0.48, "isotope": "17O", "quadrupole_coupling_size_MHz": 7.69, "highest_NQR_line_MHz": 2.21}, "O6": {"Vzz_1e21_V_per_m2": -11.7, "asymmetry": 0.59, "isotope": "17O", "quadrupole_coupling_size_MHz": 7.27, "highest_NQR_line_MHz": 2.06}, "O7": {"Vzz_1e21_V_per_m2": -10.2, "asymmetry": 0.75, "isotope": "17O", "quadrupole_coupling_size_MHz": 6.3, "highest_NQR_line_MHz": 1.73}, "O8": {"Vzz_1e21_V_per_m2": -11.6, "asymmetry": 0.95, "isotope": "17O", "quadrupole_coupling_size_MHz": 7.16, "highest_NQR_line_MHz": 1.91}, "O9": {"Vzz_1e21_V_per_m2": -10.1, "asymmetry": 0.78, "isotope": "17O", "quadrupole_coupling_size_MHz": 6.26, "highest_NQR_line_MHz": 1.72}, "O10": {"Vzz_1e21_V_per_m2": 10.5, "asymmetry": 0.75, "isotope": "17O", "quadrupole_coupling_size_MHz": 6.5, "highest_NQR_line_MHz": 1.79}, "O11": {"Vzz_1e21_V_per_m2": -12.1, "asymmetry": 0.83, "isotope": "17O", "quadrupole_coupling_size_MHz": 7.46, "highest_NQR_line_MHz": 2.03}, "O12": {"Vzz_1e21_V_per_m2": -11.8, "asymmetry": 0.93, "isotope": "17O", "quadrupole_coupling_size_MHz": 7.31, "highest_NQR_line_MHz": 1.96}, "O13": {"Vzz_1e21_V_per_m2": -10.5, "asymmetry": 0.86, "isotope": "17O", "quadrupole_coupling_size_MHz": 6.51, "highest_NQR_line_MHz": 1.76}}}, "ground_state": {"method": "r²SCAN+rVV10", "program": "dft", "energy_above_hull_meV_per_atom": 102, "magnetic_order": "none"}, "notes_on_the_results": {"notes": ["By Löwdin's projections, N's p orbital along the axis of Vzz holds 1.59 electrons, and the two across it 1.17 each on average. These counts move charge from anions to cations, so they compare only between sites with like neighbours, and to about 0.03 electron. In our tests such counts followed large changes of a gradient, but not always those of about 10%.", "Where the asymmetry is near 1, Vzz's sign and axis say little."]}, "run_times": {"this_property": ["r²SCAN+rVV10 single point with electric field gradients (72 atoms, 60 k-points): 46 s on 16 vCPUs (AMD EPYC).", "r²SCAN+rVV10 single point (72 atoms, 60 k-points): 65 s on 16 vCPUs (AMD EPYC).", "Together these used 30 vCPU-minutes."]}}